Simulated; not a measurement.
{"formula": "Li6CrO5Br", "space_group": "I-4m2", "property": "band gap", "method": {"name": "HSE06, without phonons or spin–orbit coupling", "program": "dft", "known_error": "In our tests on 44 magnetic insulators of 3d metals, HSE06 missed the measured gap, mostly an edge of absorption, by 0.7 eV on average, and was usually too wide."}, "notes": ["The least direct gap is taken within one spin.", "HSE06's band edges were sought on its k-mesh, at points where the ground state's bands lie at or near their edges, and where its own levels pointed to a narrower gap. So a place that symmetry doesn't fix is usually taken from those bands, and is only rough.", "HSE06 can hold up moments and open a false gap in a compound that is really a metal, as many with one d electron or a mixed valence are.", "Coordinates of k are in the reciprocal axes of the conventional cell.", "The remaining notes are on the crystal's structure and ground state.", "r²SCAN+U can choose the wrong magnetic order, or give one to a crystal that really has none.", "With a U, an order of the d orbitals can distort a crystal far more than it really does."], "caution": "The crystal's structure or ground state is in some doubt; see the notes after the results.", "values": {"band_gap_eV": 2.33, "gap_type": "indirect", "valence_top_at": "zone-boundary point k = (0.5, 0, 0.5)", "conduction_bottom_at": "zone-boundary point k = (0, 0, 1)", "least_direct_gap_eV": 2.46, "least_direct_gap_at": "near k = (0.2, 0, 1)", "sizes_of_the_largest_moments_within_atomic_spheres_μB": {"Cr": 0.79}}, "structure": {"cell": {"a": 5.96, "c": 8.413}, "sites": [["Li", "4e", 0, 0, 0.2349], ["Li", "8g", 0.2317, 0.2317, 0], ["Cr", "2c", 0, 0.5, 0.25], ["Br", "2d", 0, 0.5, 0.75], ["O", "2a", 0, 0, 0], ["O", "8i", 0.2706, 0, 0.6308]], "relaxed_in": "r²SCAN+U (U = 1 eV on Cr)", "starting_structure": "a calculated one, made by putting other elements into a structure from the Materials Project or the Crystallography Open Database and relaxing it with the learned potential PET-OMat"}, "ground_state": {"method": "r²SCAN+U", "program": "dft", "energy_above_hull_meV_per_atom": 7, "band_gap_eV": 0.59, "magnetic_order": "ferromagnetic", "kind_of_order_is_decided_in_this_method": false}, "notes_on_the_results": {"notes": ["Both edges belong to the majority spin.", "The remaining notes are on the crystal's structure and ground state.", "The crystal's structure is within 0.1 Å of space group F-43m.", "The crystal's relaxation began in space group F-43m with 13 atoms in the primitive cell, and didn't keep that symmetry.", "The magnetic order is undecided, since the lowest states are too close to rank with confidence.", "The gap depends on the order: in r²SCAN+U and on the same k-points, another state, with opposed spins and no net moment, has a gap that is 0.08 eV wider."]}, "run_times": {"this_property": ["HSE06 single point with band energies (13 atoms, 75 k-points, bands at 5 k-points, spin-polarised): 58 s on 16 vCPUs (Intel Xeon)."]}}